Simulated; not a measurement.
{"formula": "NbIrSi", "space_group": "Pnma", "property": "Seebeck coefficient against doping and temperature", "of": {"carriers": "holes"}, "method": {"name": "Boltzmann equation at a constant relaxation time, on r²SCAN's bands with spin–orbit coupling", "program": "The DFT code and BoltzTraP2 26.3.1", "known_error": "In our tests on six undoped semimetals at 300 K, it had the wrong sign in four, and missed the measured coefficients by 9 to 177 μV/K. In later tests with the DFT code on ScAs and WSi₂, whose bands overlap by over 1 eV, it had the right signs, and missed their small coefficients by up to 7 μV/K. Our only test on a doped crystal whose bands overlap by over 0.1 eV in r²SCAN was Cu₃SbSe₄, which is really a semiconductor, and there it missed measured coefficients by up to 340 μV/K."}, "notes": ["BoltzTraP2 interpolated the bands from 758 k-points that symmetry leaves distinct, and misses further points near the edges by about 3 meV.", "Each mass is that of one parabolic band with as many holes and the same conductivity or Seebeck coefficient. Those are of the holes alone, and count the undoped crystal's own among them.", "The values without an axis are for grains of all orientations side by side.", "While one sign of carrier conducts, the coefficient depends on how the relaxation time changes with energy, and not on its length. The second set of values has scattering in proportion to the density of states, which in doped crystals missed measurements by more, nearly always falling short, and sometimes had the wrong sign. Among undoped semimetals it had the measured sign in CoSi, NbP, NbAs, TaAs and ScAs, but on r²SCAN's bands not in Fe₂VAl.", "Doping only moves the Fermi level in the static crystal's bands, which is crude at 10²¹ per cm³. Phonon drag and polarons are left out, and whether the crystal can be so doped or so heated isn't calculated."], "caution": "Some of these results are doubtful; see the notes after them.", "structure": {"cell": {"a": 6.437, "b": 3.788, "c": 7.283}, "sites": [["Nb", "4c", 0.0237, 0.25, 0.1719], ["Ir", "4c", 0.1453, 0.25, 0.564], ["Si", "4c", 0.2703, 0.25, 0.8757]], "relaxed_in": "r²SCAN", "starting_structure": "a measured one from the Crystallography Open Database"}, "values": {"net_doping_per_cm3": [1e+18, 1e+19, 1e+20, 1e+21], "seebeck_coefficient_microvolt_per_K": {"300 K": [0, 0, -1, -2], "600 K": [-2, -2, -2, 1], "900 K": [-4, -4, -3, 4]}, "seebeck_coefficient_with_scattering_by_density_of_states_microvolt_per_K": {"300 K": [3, 3, 1, -16], "600 K": [1, 1, 0, -15], "900 K": [1, 1, 0, -12]}, "seebeck_coefficient_by_axis_microvolt_per_K": {"a": {"300 K": [-5, -5, -6, -12], "600 K": [-7, -7, -7, -10], "900 K": [-6, -6, -6, -5]}, "b": {"300 K": [-3, -3, -3, 0], "600 K": [-7, -7, -7, 1], "900 K": [-10, -10, -9, 3]}, "c": {"300 K": [11, 11, 10, 8], "600 K": [14, 14, 14, 15], "900 K": [10, 10, 11, 17]}}, "conductivity_over_relaxation_time_1e18_per_ohm_m_s": {"300 K": [59, 59, 59, 58], "600 K": [59, 59, 59, 59], "900 K": [61, 61, 60, 60]}, "conductivity_over_relaxation_time_by_axis_1e18_per_ohm_m_s": {"a": {"300 K": [62, 62, 61, 56], "600 K": [59, 59, 59, 56], "900 K": [59, 59, 58, 57]}, "b": {"300 K": [74, 74, 73, 72], "600 K": [75, 75, 75, 74], "900 K": [79, 79, 79, 78]}, "c": {"300 K": [42, 42, 43, 46], "600 K": [42, 42, 43, 46], "900 K": [44, 44, 44, 46]}}, "undoped_seebeck_coefficient_microvolt_per_K": {"300 K": 0, "600 K": -2, "900 K": -4}, "undoped_seebeck_coefficient_with_scattering_by_density_of_states_microvolt_per_K": {"300 K": 3, "600 K": 1, "900 K": 1}, "undoped_seebeck_coefficient_by_axis_microvolt_per_K": {"a": {"300 K": -5, "600 K": -7, "900 K": -6}, "b": {"300 K": -3, "600 K": -7, "900 K": -10}, "c": {"300 K": 11, "600 K": 14, "900 K": 10}}, "undoped_conductivity_over_relaxation_time_1e18_per_ohm_m_s": {"300 K": 59, "600 K": 59, "900 K": 61}, "undoped_conductivity_over_relaxation_time_by_axis_1e18_per_ohm_m_s": {"a": {"300 K": 62, "600 K": 59, "900 K": 59}, "b": {"300 K": 74, "600 K": 75, "900 K": 79}, "c": {"300 K": 42, "600 K": 42, "900 K": 44}}, "undoped_carriers_of_each_sign_per_cm3": {"300 K": 6.7e+20, "600 K": 8e+20, "900 K": 1.1e+21}, "fermi_level_below_the_valence_band_top_eV": {"300 K": [0.18, 0.18, 0.19, 0.26], "600 K": [0.18, 0.18, 0.19, 0.25], "900 K": [0.18, 0.18, 0.19, 0.25]}, "conductivity_mass_in_electron_masses": {"300 K": [0.73, 0.73, 0.75, 0.92], "600 K": [0.87, 0.87, 0.88, 1.0], "900 K": [1.1, 1.1, 1.1, 1.2]}, "seebeck_mass_in_electron_masses": {"300 K": [1.3, 1.3, 1.3, 1.2], "600 K": [1.4, 1.4, 1.4, 1.3], "900 K": [1.4, 1.4, 1.4, 1.4]}, "highest_power_factor_over_relaxation_time_1e10_W_per_m_K2_s": {"600 K": 0.007, "900 K": 0.1}, "doping_at_that_power_factor_per_cm3": {"600 K": 1e+21, "900 K": 1e+21}, "seebeck_coefficient_at_that_power_factor_microvolt_per_K": {"600 K": 1, "900 K": 4}, "overlap_of_these_bands_eV": 0.37}, "ground_state": {"method": "r²SCAN", "program": "dft", "energy_above_hull_meV_per_atom": 0, "magnetic_order": "none"}, "notes_on_the_results": {"notes": ["The undoped crystal's own electrons and holes change the coefficient by 10 μV/K or more up to 10²¹ per cm³ at 300 K, up to 10²¹ at 600 K and up to 10²¹ at 900 K, and the second set's often at heavier doping and lower temperature too. Those values, of which some even have their sign reversed, hang on the overlap, and on giving electrons and holes the same relaxation time. HSE06 gives these bands no gap.", "The bands have an overlap of 0.37 eV, against an overlap of 0.45 eV without spin–orbit coupling. A narrow gap or an overlap can change much with the method, and these results with it.", "Within 0.3 eV of their top, the valence bands have maxima at a point near k = (0, 0.11, 0) (2 valleys) and at a point near k = (0, 0, 0.31) (2 valleys, 0.26 eV lower). Here k is in the reciprocal axes of the conventional cell. Valleys with a barrier of under 15 meV between them count as one.", "If the real crystal has a gap, even HSE06 may leave it too narrow or closed, since the structure was relaxed without one, which can move the bonds that set it.", "The undoped values hang on the overlap, and the coefficient above all on the assumption that electrons and holes have the same relaxation time. At 600 and 900 K the two sets disagree even in its sign, so the bands alone don't settle it.", "The highest power factor is sought among the dopings of 10¹⁷ to 10²¹ per cm³ that give the coefficient the carriers' own sign, and leave the Fermi level within 0.5 eV of the overlap. At 600 and 900 K it is still rising at one of those limits. At 300 K there is no such doping. At 600 and 900 K its coefficient is under 100 μV/K in size, so the carriers' own conduction of heat would leave a poor thermoelectric."]}, "run_times": {"this_property": ["r²SCAN+SOC single point with band energies, 5 runs (12 atoms, 320 k-points): from 27 s (bands at 52 k-points) to 66 s (bands at 228 k-points) on 16 vCPUs (AMD EPYC), summing to 4.0 min.", "BoltzTraP2, band interpolation and Boltzmann transport (12 atoms, 14 bands, 758 irreducible k-points): 22 s on 4 vCPUs (Intel Xeon).", "BoltzTraP2, band interpolation and search for valleys (12 atoms, 14 bands, 758 irreducible k-points): 16 s on 4 vCPUs (Intel Xeon).", "Together these used 66 vCPU-minutes."]}}